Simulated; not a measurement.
{"formula": "Ge5Te4S", "space_group": "Imm2", "property": "spin–orbit splittings at the band edges", "method": {"name": "r²SCAN with spin–orbit coupling", "program": "dft", "known_error": "In our tests on 11 semiconductors with no atom heavier than tellurium, r²SCAN's split-off energies were typically 5% under the measured ones (in Carrier and Wei, arXiv:cond-mat/0403409), while its gaps are usually too narrow, and its spin splittings have had only one test against measurement (Sakano et al., arXiv:1205.3005)."}, "notes": ["The bands, and so the gap, were made self-consistent with spin–orbit coupling, with no atom moved.", "Coordinates of k are in the reciprocal axes of the conventional cell.", "The remaining notes are on the crystal's structure and ground state.", "The ground state's two gaps alone don't show whether spin–orbit coupling has inverted the bands."], "caution": "Some of these results are doubtful; see the notes after them.", "values": {"r²SCAN_gap_without_the_coupling_eV": 0.34, "r²SCAN_gap_with_the_coupling_eV": 0.27, "valence_top_at": "near k = (0.02, 1, 0.39)", "conduction_bottom_at": "near k = (0.05, 1, 0.47)", "valence_spin_splitting_meV": 120, "conduction_spin_splitting_meV": 38}, "structure": {"cell": {"a": 4.071, "b": 29.228, "c": 4.345}, "sites": [["Ge", "2a", 0, 0, 0], ["Ge", "4d", 0, 0.1998, 0.0629], ["Ge", "4d", 0, 0.4053, 0.0679], ["Te", "4d", 0, 0.0991, 0.1327], ["Te", "4d", 0, 0.3022, 0.1304], ["S", "2b", 0, 0.5, 0.1507]], "relaxed_in": "r²SCAN+rVV10", "starting_structure": "a calculated one from the Alexandria database"}, "ground_state": {"method": "r²SCAN+rVV10", "program": "dft", "energy_above_hull_meV_per_atom": 73, "magnetic_order": "none"}, "notes_on_the_results": {"notes": ["In so narrow a gap the coupling may have inverted the bands, which this calculation doesn't check.", "Without the coupling, neither edge is a threefold level that lies clear of the other bands, so no split-off energy is given.", "Spins at the valence edge: the band's two branches lie 125 meV apart. The edge lies 0.191 Å⁻¹ from the zone-boundary point k = (0, 0.5, 0.5), where time reversal makes them meet, and 338 meV higher than the band there. That is more than the splitting, so the edge has been moved by something else, and no linear coefficient describes it. Close to that point the band's branches part by 2αk, with α of 1.63 eV Å roughly across [0 1 3] and next to nothing along it, which doesn't count as the edge's.", "Spins at the conduction edge: the band's two branches lie 38 meV apart. The edge lies 0.141 Å⁻¹ from the zone-boundary point k = (0, 0.5, 0.5), where time reversal makes them meet, and 134 meV lower than the band there. That is more than the splitting, so the edge has been moved by something else, and no linear coefficient describes it. Close to that point the band's branches part by 2αk, with α of 1.39 eV Å roughly along [0 1 −3], 0.54 along [1 0 0], and next to nothing at right angles to both, which doesn't count as the edge's.", "The remaining notes are on the crystal's structure and ground state.", "In r²SCAN+rVV10, a gap as narrow as this crystal's is often half the real one, or less."]}, "run_times": {"this_property": ["r²SCAN single point, 2 runs (10 atoms): 13 s (49 k-points) and 27 s (192 k-points) on 4 vCPUs (AMD EPYC).", "r²SCAN single point with band energies (10 atoms, 120 k-points, bands at 128 k-points): 24 s on 16 vCPUs (AMD EPYC).", "r²SCAN single point with band energies, 2 runs (10 atoms, 120 k-points): 45 s (bands at 48 k-points) and 59 s (bands at 63 k-points) on 4 vCPUs (AMD EPYC).", "r²SCAN+SOC single point with band energies (10 atoms, 80 k-points, with a search for the band edges over many further k-points): 5.4 min on 16 vCPUs (AMD EPYC).", "Together these used 1.7 vCPU-hours."]}}